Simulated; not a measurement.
{"formula": "Li3Fe2(PO4)3", "space_group": "R-3", "property": "magnetocrystalline anisotropy and orbital moments", "method": {"name": "r²SCAN with spin–orbit coupling, in the projected form, by second variation, without the spins' canting", "program": "dft", "known_error": "On insulators with first-row d³ or high-spin d⁵ ions in our tests, it missed the measured anisotropy by up to 0.35 meV per magnetic atom. On eight of those in the DFT code, second variation missed by up to 0.13 meV, which was half of that crystal's measured value, and gave the wrong sign for one with a tiny anisotropy. r²SCAN has no unique form for spins that can tilt. On 60 random magnets with small cells, in the DFT code but with older PAW data and coarser k-meshes, the spin–orbit part in its multicollinear form, which we trust less, differed from the projected form's by a median of 21%, and had the other sign for 6."}, "notes": ["In the calculated order, spins are opposed in all of the Fe1–Fe2 pairs at 4.56 Å and in none of the Fe1–Fe1 pairs at 4.86 Å. An element's sites are numbered as they come in the structure. The real crystal's pattern can be another.", "The anisotropy is for 0 K, and includes the dipolar energy. We haven't tested the orbital moments against measurements.", "The remaining notes are on the crystal's structure and ground state.", "A real form can lie above another if it is made at high pressure or temperature. DFT can also misrank two forms, as r²SCAN puts rutile above anatase, and hcp Co above bcc.", "In our tests on oxides, the gap in r²SCAN with a U missed measured ones by 0.5 eV on average, and was about as often too wide as too narrow.", "r²SCAN+U can choose the wrong magnetic order, or give one to a crystal that really has none."], "caution": "Some of these results are doubtful; see the notes after them.", "values": {"anisotropy_constant_MJ_per_m3": -0.049, "anisotropy_energy_meV_per_magnetic_atom": -0.035, "easy_plane_at_right_angles_to": "c", "direction_is_clear_of_the_known_error": false, "orbital_moments_μB": {"spins along c": {"Fe1": 0.014, "Fe2": 0.013}, "spins along a": {"Fe1": 0.015, "Fe2": 0.013}}}, "structure": {"cell": {"a": 8.336, "c": 22.517}, "sites": [["Li", "18f", 0.0206, 0.3825, 0.2147], ["Fe", "6c", 0, 0, 0.151], ["Fe", "6c", 0, 0, 0.3537], ["P", "18f", -0.0004, 0.7086, 0.25], ["O", "18f", 0.0031, 0.1981, 0.6932], ["O", "18f", 0.0506, 0.8362, 0.5882], ["O", "18f", 0.0927, 0.8545, 0.1986], ["O", "18f", 0.0973, 0.8655, 0.8974]], "relaxed_in": "r²SCAN+U (U = 2.5 eV on Fe)", "starting_structure": "a measured one from the Crystallography Open Database"}, "ground_state": {"method": "r²SCAN+U", "program": "dft", "energy_above_hull_meV_per_atom": 6, "magnetic_order": "ferrimagnetic"}, "notes_on_the_results": {"notes": ["Spin–orbit coupling is added to the collinear state by second variation. In r²SCAN the spin moments within atomic spheres are Fe1 3.99, Fe2 −3.97, O1 −0.08, O2 −0.05, O3 0.08, O4 0.08 μB. This calculation leaves out the U, so its moments and gap differ from the ground state's. Without spin–orbit coupling, and on a rough k-mesh, the gap is about 2.0 eV.", "The spins come out lying in the plane at right angles to c. Along c they cost 0.0348 meV per magnetic atom more, so K = −0.049 MJ/m³. K is less than semilocal functionals usually miss by in an insulator, so which direction is easier isn't settled.", "In meV per magnetic atom, the energy along a less that along c is made of +0.0008 from spin–orbit coupling in second variation and −0.0357 from the dipolar fields between the atoms (without a sample's shape). Half the change in each element's spin–orbit energy is Li +0.0000, Fe −0.0015, P +0.0007, O +0.0017. That splits what two elements cause together equally between them, and would add up to the first part if second order were exact.", "Orbital moments are means over a site's atoms, projected on orthogonalised (Löwdin) atomic orbitals, in second variation, and positive where parallel to the atom's spin.", "The dipolar part is summed over the spin density of the run without spin–orbit coupling. It leaves out each atom's field on itself, taking an atom to be all the points that lie nearest to it. With touching spheres as the atoms, it would be −0.0340 meV per magnetic atom, in place of −0.0357.", "In its projected form, r²SCAN sees the spin density only along the direction that is being tested, so a tilt of the spins away from that direction has no exchange field. Symmetry lets the spins cant when they lie along some of these directions. The projected form leaves out the energy of that canting, which can exceed the whole anisotropy, and reverse its sign. Second variation in the multicollinear form, which includes canting but can also give an ion a false anisotropy, above all one of spin ½, would make the whole energy along a less that along c −0.045 meV per magnetic atom, in place of −0.035.", "The finest k-mesh has 200 points, with a smearing of 0.05 eV. The directions are compared by their free energies at that smearing. The PAW data and the cutoff, of 594 eV, are the defaults of the DFT code.", "The remaining notes are on the crystal's structure and ground state.", "The crystal lies 6 meV per atom above another structure of this formula, one from the Materials Project in space group P2_1/c.", "Its opposed Fe moments are equal, as in an antiferromagnet, and it counts as ferrimagnetic only because no symmetry relates their sites."]}, "run_times": {"this_property": ["r²SCAN single point (40 atoms, 25 k-points, spin-polarised): 26 s on 8 vCPUs (Intel Xeon).", "NumPy and SciPy, dipolar sum over the spin density: 55 s on 8 vCPUs (Intel Xeon).", "r²SCAN single point with force-theorem magnetic anisotropy, continued from the converged state, 3 runs (40 atoms, 25 k-points, spin-polarised): from 1.7 min to 6.2 min (200-point k-mesh for the non-self-consistent bands) on 8 vCPUs (Intel Xeon), summing to 12 min.", "Together these used 1.8 vCPU-hours."]}}